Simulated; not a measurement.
{"formula": "Cs2Li2NpS4", "space_group": "C2/m", "property": "band gap", "method": {"name": "HSE06, without phonons or spin–orbit coupling", "program": "dft", "known_error": "We have no test on such magnets, and in our tests on four magnetic dioxides of actinides HSE06 missed the measured gap by 0.3 eV on average."}, "notes": ["Whether the gap is direct is judged in the zone of the magnetic cell, which is twice as large as the crystal's primitive cell and folds its bands.", "Spin–orbit coupling, which is left out, splits a partly filled f shell, and may change this gap markedly.", "The remaining notes are on the crystal's structure and ground state.", "A partly filled 5f shell has several states in r²SCAN, and a calculation can end in one that is up to 0.1 eV per atom above the lowest, with another gap and another ranking of the magnetic orders.", "The ground state's moments on neptunium are the spins alone, without the orbital moments that spin–orbit coupling brings. The real moments on neptunium, and their order, may be quite different, or they may vanish.", "r²SCAN puts the filled 5f levels of neptunium too high and the empty ones too low, so the real gap may be much wider than r²SCAN's.", "r²SCAN+rVV10 can choose the wrong magnetic order, or give one to a crystal that really has none."], "structure": {"cell": {"a": 14.979, "b": 4.136, "c": 7.902, "beta": 108.66}, "sites": [["Cs", "4i", 0.1403, 0, 0.5621], ["Li", "4i", 0.3191, 0, 0.0151], ["Np", "2a", 0, 0, 0], ["S", "4i", 0.1885, 0, 0.1453], ["S", "4i", 0.4817, 0, 0.2159]], "relaxed_in": "r²SCAN+rVV10", "starting_structure": "a calculated one from the Alexandria database"}, "values": {"band_gap_eV": 2.7, "gap_type": "indirect", "least_direct_gap_eV": 2.77, "band_gap_with_spin_orbit_eV": null}, "ground_state": {"method": "r²SCAN+rVV10", "program": "dft", "energy_above_hull_meV_per_atom": 0, "band_gap_eV": 1.41, "band_gap_with_spin_orbit_eV": 1.22, "magnetic_order": "antiferromagnetic"}, "notes_on_the_results": {"notes": ["HSE06 with spin–orbit coupling isn't set up here for magnets. The change that the coupling makes in r²SCAN+rVV10 would leave a gap of 2.50 eV, but what it does to this partly filled shell there needn't hold in HSE06."]}, "run_times": {"this_property": ["HSE06 single point with band energies, 2 runs (18 atoms, 3×3×3 k-mesh, bands at 9 k-points, spin-polarised): 8.2 to 8.6 min each on 32 vCPUs (AMD EPYC).", "PBEsol+U single point, 2 runs (18 atoms, 8 k-points, spin-polarised): 8 to 35 s each on 4 vCPUs (AMD EPYC).", "PBEsol+U single point (18 atoms, 8 k-points, spin-polarised): 54 s on 16 vCPUs (AMD EPYC).", "PBEsol+U search for the lowest filling of the orbitals (18 atoms, 8 k-points, spin-polarised, light settings): 2.2 min on 4 vCPUs (AMD EPYC).", "Together these used 9.3 vCPU-hours."]}}